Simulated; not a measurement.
{"film": "Ni2Al3", "face": "Ni₂Al₃(10-11)", "precursor": "Ni(iPr-dad)2", "co_reactants": ["Al(CH3)3", "H2"], "abbreviations": {"iPr-dad": "1,4-diisopropyl-1,4-diazabutadiene, C8H16N2"}, "about": "A calculated cycle of thermal atomic layer deposition (ALD), in growth on one face of the film itself, so it says nothing of nucleation on another material. Its values are calculated, and use a measurement only where they say so. The precursor and the process may never have been tried, and volatility wasn't calculated. * marks an adsorbed species, (g) a gas and (s) a solid. Formulas show which atoms are joined, and no multiple bonds.", "caveat": "In rev-vdW-DF2's tests of this slab with Cl, CO and an adatom, a finer k-mesh than the energies' moved an energy of adsorption by up to 0.01 eV (0.9%), a wider cell (where the site was the same) by 0.01 eV (0.9%), and more held layers by 0.04 eV (2.9%), where the percentages are of those energies' mean size.", "series": ["Thermal ALD on Ni₂Al₃(10-11) with Al(CH3)3 and then H2, in which the metal's precursor changes", "Thermal ALD on Ni₂Al₃(10-11) from Ni(iPr-dad)2, in which the co-reactant changes", "Thermal ALD from Ni(iPr-dad)2 and Al(CH3)3 and then H2, in which the film or its face changes"], "conditions": "Ni(iPr-dad)2 at 10 Pa for 2 s, then Al(CH3)3 at 100 Pa for 10 s, then H2 at 100 Pa for 10 s, each followed by 5 s in vacuum. Single Al(CH3)3 units are in equilibrium with larger molecules, which are taken to land as such units with no barrier.", "method": {"slab": "The slab was cut from the crystal at rev-vdW-DF2's lattice (a = 4.023, c = 4.895 Å), and is 8.5 Å thick, with its lowest 56% of atoms held and Al outermost. In rev-vdW-DF2 it had the lowest surface energy of 27 endings of 9 low-index faces that aren't polar, each in its smallest cell, at chemical potentials midway between those of the film's equilibria with its two neighbouring solids.", "dft": "Plane-wave PAW DFT in our DFT code. Each adsorbed fragment and each step was calculated alone on a slab about 11 to 14 Å wide. Learned potentials proposed poses and paths, and rev-vdW-DF2 gave the structures and the adsorbates' harmonic vibrations. r²SCAN+rVV10, optB88-vdW and RPBE are single points on those. optB88-vdW is close kin to rev-vdW-DF2, so their agreement shows little. RPBE has no dispersion, and can leave a molecule unbound on those structures, which acts as a false barrier to its landing, so its kinetics means little for bulky precursors.", "network": "The steps were listed by rule: the loss of each ligand, the scissions of small fragments, chosen transfers of H and of ligands, and the ways to volatile products. A step outside that list may be faster. A metal complex or silane that any of our cycles doses is taken only in the pose in which it lands, even where a step makes it on the face. Some have a form that is lower by 0.2 to about 2 eV, so such a step can be far too slow. A larger ligand breaks down only by the one or two routes that a rough search with the learned potential PET-MAD found easiest, and takes H in one order. That choice matters: for one Ru precursor, adding other cycles' carbon fragments cut the growth 7 to 600 times, and the precursor's own deposition thousands of times. The co-reactant by itself runs on all this cycle's steps, which depend on the precursor's ligands, so its own deposit, and whether growth counts as self-limited, can differ greatly between cycles on one face.", "rates": "Harmonic transition-state theory, on the adsorbates' own modes less a saddle's lowest, with those under 50 cm⁻¹ raised to that, and ideal gases with their full entropy. There's no tunnelling, and equivalent paths count once. Diffusion and a molecule's landing in its adsorbed state are assumed to have no barrier. An atom joins or leaves a solid, with no barrier, as a bare adatom. On a flat face a lone one usually lies well above the solid, so the last ligand may leave more easily at a real step or island. A metal atom can also do so with one of the face's O, as at a kink, and in a further run with one halogen. Either can give etching, which may or may not be real. Where DFT's layers of a compound film's own elements, or of Al or Zn, gather into islands, atoms also pass straight between those and the solids, which can speed etching as well as growth, though a step's values are a lone adatom's. Other atoms first have to leave theirs.", "simulation": "Our own mean-field rate equations, with 15 sites a nm² and nothing fitted to measurements, ran from the clean face for up to 100 cycles. Residues can go on building up for thousands, so even a growth that isn't marked as still changing may later fall, or stop. By-products never return, one with a metal, Si or B but no C or H leaves no faster than its vapour pressure in that functional allows (where it isn't also a reactant, and the calculated solids and 100 Pa of O2 can make it up; RPBE's is often many powers of ten above the others', and can give false etching), and the face keeps its structure. In a cycle, residues stay on top and block the face, and a solid that their chemical potentials favour is only noted. The precursor was also run by itself, on the steps that all its cycles on this face share, and once more with its metal's carbides, nitrides, oxides and phosphides free to grow and one atomic layer of the film within reach. Any carbon of its own can also become graphite, with no barrier, in a third such run, and in no other. In those three its own O, and its N except on a nitride, are crowded as its other fragments are. No other solid has a surface of its own, so the model can miss the growth of an oxide that ends a real window. The cycles ended sooner only where they repeated exactly, or were very slow to integrate. Any others are marked as still changing if their deposit varied by over 5% plus 0.005 atoms a nm² in the last 30, unless they swing. A swing's mean can depend on the time steps. The metal and each calculated compound of the film's two elements can grow, with no barrier to nucleation or to mixing, though a bare metal atom reaches a compound only through its pure solid, and one atomic layer of the earlier film can react in each cycle, or in the whole of a reactant's run by itself. Many windows rest on that depth. Bare foreign adatoms that are under 1e-20 a site name no solid, unless the face also holds islands of them, or bare carbon chains.", "crowding": "A fragment's binding weakens as in DFT's layers of it, or of one with the same two or more atoms other than H, and steeply beyond the densest, which a small cell can make too sharp for a large ligand. Any other, and NH3, is raised by the layer's spreading pressure times its van der Waals footprint, and if it's volatile by at most its binding. Any attraction in DFT's layers is left out, unless single atoms gather into islands. A gas with a calculated vapour pressure counts as volatile above 1e-4 Pa, a sharp switch that can itself start or stop the growth. Only this cycle's own layers lend their curves, so another cycle on this face may crowd the same fragment differently. A molecule that may lie on top of the layer takes almost no room, so one that evaporates slowly can pile up past a layer. A metal complex's saddle is raised as its reactants are, and any other by the mean of its two sides. There are no hydrogen bonds between unlike species, so NH3 and H2O are hindered too much. In 5678 of our rev-vdW-DF2 calculations of a fragment or a saddle in a layer of another, made after this rule was chosen, the mean rise was 0.52 eV, and 0.80 eV by this rule, whose mean error was 0.50 eV (77% of the rises' mean size). 40% of those layers were of O, CO, Cl or F, and 75% on pure metals. A full layer can jam, since a step's products need their whole size in it, which can give a false lack of growth. Growth can be very sensitive to those sizes: making one residue 7% smaller cut one cycle's a hundredfold, and giving fragments that differ only in H their own sizes, in place of one, moved some onsets by over 200 K, in several functionals alike. The model also assumes that H crowds only H, that bare metal atoms crowd only each other, that a co-reactant's own O, N, halogen, Si, B, Al or Zn species crowd only each other (but for O beside a halide or oxide precursor), and that all the rest crowd each other. In DFT's layers those groups do crowd each other. The assumption stands in for a real layer's defects and for reactions on top of it, so the groups' amounts can add up to more than a real face holds. One further run has a single group. Where a layer was calculated in two cells, and its lone fragment binds more strongly in the wider one than in the narrower, that gain is left out, as is any smaller repulsion."}, "checks_against_measurements": ["This model missed our pass mark against published processes (70% of each outcome right, and temperatures within 50 K, better than guessing their median and 75% in order). So did an earlier version, whose cases guided its changes. It ran at its own doses, on flat faces, and is fitted to no case, but wasn't built blind to any. Growth counted, self-limited or not, at any temperature that the paper tried, unless one foreign solid stayed favoured. The figures are rev-vdW-DF2's. Its new cases are too few for a pass. Of 6 processes that grew the metal, it grew it in 3, but all of those are just old cases with one more dose. In 6 that grew an oxide or a nitride, it grew no metal, but nothing else either. For 7 precursors, its temperatures of decomposition were a mean 219 K from the published ones (42% of the absolute temperature; +162 K with its sign), or 120 K (23%; +40 K) if their carbon can become graphite, against 85 K for guessing their median. Many of the published ones are only upper bounds, and one is disputed. On the old cases, which are no test of the changes, it grew the metal in 19 of the 24 that did (RPBE in 4, and rev-vdW-DF2 in 2 if every adsorbate crowds every other), and wrongly in 3 of the 11 that didn't. It was off by 78 K (16%; +58 K) in 18 lowest reported temperatures of growth, against 47 K for guessing, and by 267 K (50%; +255 K) in 8 of decomposition, or 126 K (24%; +37 K) with graphite, against 86 K. Temperatures outside 50 to 650 °C count as those ends, and without graphite 9 of the 15 precursors didn't decompose below 650 °C. Most of the processes that grew the metal burn the ligands of Ru, Rh or Ir, and none confirms the model's growth from a chloride, or of a silicide or an aluminide.", "The model also missed our pass mark on published processes for Co, Cu, Ni, Pt, W and four nitrides, with no silicide or aluminide among them. They were listed beforehand, but the model was then changed after runs on closely related cycles, and a few weren't calculated. In rev-vdW-DF2 it grew the metal in 13 of 15 that did (7 if every adsorbate crowds every other, and 4 in RPBE), though two of those were only a Cu precursor's own decomposition. The count stayed at 13 until more of nitrogen's steps were added, which made it 14, but that came after these results had been seen, so the gain is no test. It grew the metal in just 2 of 12 more that had been set aside as poorer tests. It grew a conducting nitride in 2 of 10 that did, and only from 450 °C. Of 28 that gave an oxide, another nitride or nothing, it wrongly grew the conductor in 11 (4 with that crowding), and nothing in 14. With O₂ or O₃ as the only co-reactant, all 12 processes of Co, Cu, Ni and W really gave oxides, but it gave the metal in 7. It was off by a mean 122 K (23% of the absolute temperature; +89 K with its sign) in 11 lowest reported temperatures of growth, most of all on the nitrides, against 79 K for guessing their median. In 11 temperatures of decomposition, many only bounds and none on Cu or Ni, it was off by 264 K (51%; +264 K), or 135 K (26%; +84 K) with graphite, against 66 K. Those figures count as 650 °C the 2 that didn't grow below that, and the 7 that didn't decompose (1 with graphite).", "Against the tabulated enthalpies of 26 whole reactions of 12 precursors (halides, carbonyls and RuO₄), for each molecule of precursor, the mean absolute error was 1.57 eV (47% of the mean size) in rev-vdW-DF2, 1.59 (47%) in r²SCAN+rVV10, 1.94 (57%) in optB88-vdW and 1.76 (52%) in RPBE. Every one was too far uphill in every method, so the methods' spread doesn't show this error. VASP repeated three of them in all but RPBE, and was a further 0.05 to 0.36 eV uphill (2% to 13% of the error). In rev-vdW-DF2, 93 differences between them of over 0.3 eV (5.1 on average) were 15% off, and 95% had the right sign. So rev-vdW-DF2 missed our pass mark (0.5 eV and 15%). For 3 that burn two precursors' ligands, the mean absolute error was 5.53 eV (8.9% of the mean size) in rev-vdW-DF2, 4.46 (7.1%) in r²SCAN+rVV10, 5.67 (9.1%) in optB88-vdW and 4.88 (7.8%) in RPBE. So rev-vdW-DF2 missed our pass mark (the same).", "Against 15 barriers of small molecules on Ru, Rh, Ir and NiAl, derived from measurements (three are those of functionals that match molecular beams, one of them RPBE), the mean absolute error was 0.41 eV (46% of the mean size) in rev-vdW-DF2, 0.50 (55%) in r²SCAN+rVV10, 0.35 (39%) in optB88-vdW and 0.16 (18%) in RPBE. On average rev-vdW-DF2 put the 7 from the gas 0.56 eV (77%) too low, the 5 splittings on the surface 0.29 eV (31%) too low and the 3 recombinations 0.28 eV (22%) too high. In rev-vdW-DF2, 29 differences between them of over 0.2 eV (0.87 on average) were 58% off, and 86% had the right sign. So rev-vdW-DF2 missed our pass mark (0.2 eV and 25%, with differences under 50% off and 85% right in sign). RPBE met it. Trends between faces are barely tested. No measured case had a halogen, a precursor or a large ligand, or was on Mo or a silicide.", "Against 9 binding energies of H, O and small molecules on Ru, Rh and Ir, derived from measurements, the mean absolute error was 0.33 eV (29% of the mean size) in rev-vdW-DF2, 0.49 (43%) in r²SCAN+rVV10, 0.33 (29%) in optB88-vdW and 0.29 (25%) in RPBE. In rev-vdW-DF2, all of them were too strong. RPBE's error is mostly that of NH₃ and two alkanes, which it binds too weakly or not at all. In rev-vdW-DF2, 7 differences between them of over 0.2 eV (0.61 on average) were 25% off, and 100% had the right sign. So rev-vdW-DF2 missed our pass mark (0.2 eV and 25%, with differences under 50% off and 85% right in sign). Trends between faces are barely tested. No measured case had a halogen, a precursor or a large ligand, or was on Mo or a compound."], "this_network": {"fragments": 66, "steps": {"with a saddle": 94, "with no saddle on their lowest proposed path": 1, "with an estimated top": 1, "dropped, since a fragment of theirs falls apart by itself": 1}, "layers": 15}, "how_steps_are_given": "Each functional's list is the reaction energy and the barrier (electronic, in eV), and log10 of the rate constant per second at 200, 300 and 400 °C. All are for the bare face, and count from reactants that lie apart, so crowding changes them. A rate is the constant times each reactant's coverage, and a landing's is for one site at its dose's pressure. The bonds and the prefactor are rev-vdW-DF2's, and the prefactor goes with the electronic barrier at 300 °C. The lists of fastest steps rank only scissions, chosen transfers and desorption, and not additions or most other reverse steps, which may be faster.", "cycle": {"simulation": "rev-vdW-DF2's at 400 °C", "outcome": "no growth of Ni2Al3, with solid C favoured; the co-reactant by itself, from the clean face, goes on depositing its own metal", "route": "A closed route for one unit of film, which doesn't run at any useful rate. It's pieced together from the commonest steps in any of that simulation's cycles, with a preference for taking up a co-reactant and for ordinary by-products. On balance this route takes up no H2.", "net": {"reaction": "2 Ni(iPr-dad)2(g) + 6 Al(CH3)3(g) → Ni2Al3(s) + 3 AlH(CH3)2(g) + 12 CH3CCH(g) + 8 HCN(g) + 41/2 H2(g)", "electronic energy, and free energy at 200, 300 and 400 °C with each gas at 1 bar, in eV": {"rev-vdW-DF2": [42.39, 12.48, 7.44, 2.36], "r²SCAN+rVV10": [46.27, 16.37, 11.33, 6.25], "optB88-vdW": [41.85, 11.95, 6.91, 1.83], "RPBE": [36.06, 6.15, 1.11, -3.97]}, "agreement": "The functionals agree on the sign at 300 °C, where they differ by up to 10.22 eV, or 153% of its mean size.", "by_other_methods": {"about": "Enthalpy at 298 K, partly from measurement. The gases and the solid's free atoms are in each method, in Gaussians, with rev-vdW-DF2's vibrations. The atoms condense by their elements' measured enthalpies of sublimation (CRC Handbook, 2000), and a compound forms from its elements in rev-vdW-DF2. It has no spin–orbit coupling, whose lowering of a heavy atom would put deposition further downhill. No rate or simulation uses it. Against the tabulated enthalpies of 12 reductions of gaseous halides and oxides by H₂, the mean absolute error was 0.46 eV (20% of the mean size) in ωB97M-V, 0.55 (23%) in ωB97M(2) and 0.35 (15%) in CCSD(T). So ωB97M-V missed our pass mark (0.5 eV and 15%). On the 26 reactions by which the slabs' methods were checked, the mean absolute error was 0.72 eV (21% of the mean size) in ωB97M-V, 0.85 (25%) in ωB97M(2) and 0.32 (9.4%) in CCSD(T). On the 3 that burn ligands, the mean absolute error was 1.68 eV (2.7% of the mean size) in ωB97M-V, 1.68 (2.7%) in ωB97M(2) and 0.32 (2.1%) in CCSD(T) (on the 1 that gave a value). No scored case had Rh or Ir. The double hybrid ωB97M(2) can break down on Ni and Co complexes: it gives 4.0 eV for Ni(CO)4 → Ni + 4 CO, over twice CCSD(T)'s 1.9. No scored case had Co.", "enthalpy_at_25_°C_eV": {"ωB97M-V": 36.14, "ωB97M(2)": 35.98}}}, "doses": [{"dose": "Ni(iPr-dad)2", "sum": "2 Ni(iPr-dad)2(g) + 3 Al* → Ni2Al3(s) + 8 CH2CC* + 24 H2(g) + 4 C2* + 8 N*", "steps": [{"step": "Ni(iPr-dad)2(g) → Ni(iPr-dad)2*", "times": "2", "rev-vdW-DF2": [-2.54, 0.0, 3.6, 3.6, 3.6], "r²SCAN+rVV10": [-2.68, 0.0, 3.6, 3.6, 3.6], "optB88-vdW": [-2.77, 0.0, 3.6, 3.6, 3.6], "RPBE": [-0.09, 0.0, -2.2, -2.3, -2.2]}, {"step": "Ni(iPr-dad)2* → Ni(iPr-dad)* + CH3CH(CH3)NCHCHNC(CH3)CH3* + H*", "times": "2", "note": "No minimum was found for Ni(CH3CH(CH3)NCHCHNC(CH3)CH3)(iPr-dad)*, whose pieces stand for it.", "rev-vdW-DF2": [-4.28, 1.04, 1.9, 3.7, 4.9], "r²SCAN+rVV10": [-4.31, 1.19, 0.4, 2.4, 3.8], "optB88-vdW": [-4.3, 1.02, 2.2, 3.9, 5.1], "RPBE": [-4.1, 1.03, 2.0, 3.7, 4.9], "bonds_at_the_saddle": "C–H 1.78 Å", "log10_prefactor": 12.8}, {"step": "Ni(iPr-dad)* → Ni* + iPr-dad*", "times": "2", "note": "Its lowest proposed path had no saddle. Any further barrier is the height of a pose on that path over the lowest one.", "rev-vdW-DF2": [-0.15, 7.6, 8.6, 9.2], "r²SCAN+rVV10": [0.03, 0.6, 7.1, 8.1, 8.9], "optB88-vdW": [-0.18, 0.51, 8.1, 8.9, 9.6], "RPBE": [-0.13, 7.6, 8.6, 9.3], "log10_prefactor": 13.4}, {"step": "iPr-dad* → CH3CH(CH3)NCHCH* + CH3CH(CH3)N*", "times": "2", "rev-vdW-DF2": [-1.13, 0.95, 3.9, 5.6, 6.8], "r²SCAN+rVV10": [-1.28, 0.99, 3.4, 5.2, 6.5], "optB88-vdW": [-1.24, 0.86, 4.8, 6.4, 7.5], "RPBE": [-1.36, 0.92, 4.2, 5.8, 7.0], "bonds_at_the_saddle": "N–C 2.10 Å", "log10_prefactor": 13.9}, {"step": "CH3CH(CH3)NCHCHNC(CH3)CH3* → CH3C(CH3)NCHCH* + CH3CH(CH3)N*", "times": "2", "rev-vdW-DF2": [-0.45, 1.16, 1.5, 3.6, 5.0], "r²SCAN+rVV10": [-0.57, 1.23, 0.8, 3.0, 4.5], "optB88-vdW": [-0.51, 1.1, 2.2, 4.1, 5.5], "RPBE": [-0.54, 1.14, 1.8, 3.8, 5.2], "bonds_at_the_saddle": "C–N 2.16 Å", "log10_prefactor": 13.8}, {"step": "CH3CH(CH3)NCHCH* → CH3CH(CH3)N* + C2H2*", "times": "2", "rev-vdW-DF2": [-0.52, 1.29, 0.1, 2.3, 3.9], "r²SCAN+rVV10": [-0.64, 1.26, 0.5, 2.7, 4.2], "optB88-vdW": [-0.6, 1.27, 0.3, 2.5, 4.1], "RPBE": [-0.19, 1.57, -2.8, 0.0, 1.9], "bonds_at_the_saddle": "C–N 2.00 Å", "log10_prefactor": 13.7}, {"step": "CH3C(CH3)NCHCH* → CH3C(CH3)N* + C2H2*", "times": "2", "rev-vdW-DF2": [-0.96, 0.93, 5.4, 7.1, 8.3], "r²SCAN+rVV10": [-1.13, 0.84, 6.4, 7.9, 9.0], "optB88-vdW": [-1.03, 0.85, 6.2, 7.8, 8.9], "RPBE": [-0.82, 0.66, 8.3, 9.4, 10.3], "bonds_at_the_saddle": "C–N 2.31 Å", "log10_prefactor": 15.3}, {"step": "CH3CH(CH3)N* → CH3C(CH3)N* + H*", "times": "6", "rev-vdW-DF2": [0.11, 0.64, 7.5, 8.4, 9.1], "r²SCAN+rVV10": [0.1, 0.74, 6.4, 7.6, 8.4], "optB88-vdW": [0.08, 0.63, 7.6, 8.6, 9.2], "RPBE": [0.19, 0.56, 8.3, 9.1, 9.7], "bonds_at_the_saddle": "C–H 1.60 Å", "log10_prefactor": 14.1}, {"step": "CH3C(CH3)N* → CH3CCH3* + N*", "times": "8", "rev-vdW-DF2": [-0.82, 0.85, 5.6, 7.1, 8.1], "r²SCAN+rVV10": [-0.92, 0.75, 6.6, 7.9, 8.9], "optB88-vdW": [-0.91, 0.75, 6.5, 7.9, 8.8], "RPBE": [-0.93, 0.75, 6.6, 7.9, 8.9], "bonds_at_the_saddle": "C–N 2.47 Å", "log10_prefactor": 14.5}, {"step": "CH3CCH3* → CH3CCH2* + H*", "times": "8", "rev-vdW-DF2": [0.09, 1.07, 3.1, 4.9, 6.1], "r²SCAN+rVV10": [-0.04, 1.1, 2.8, 4.6, 5.9], "optB88-vdW": [0.06, 1.06, 3.2, 5.0, 6.2], "RPBE": [0.32, 1.17, 2.1, 4.0, 5.4], "bonds_at_the_saddle": "C–H 1.75 Å", "log10_prefactor": 14.3}, {"step": "CH3CCH2* → CH3CCH* + H*", "times": "8", "rev-vdW-DF2": [-0.38, 8.3, 9.1, 9.8], "r²SCAN+rVV10": [-0.32, 0.6, 7.8, 8.8, 9.5], "optB88-vdW": [-0.46, 0.53, 8.5, 9.3, 9.9], "RPBE": [-0.36, 0.57, 8.1, 9.0, 9.7], "bonds_at_the_saddle": "C–H 1.75 Å", "log10_prefactor": 14.0}, {"step": "CH3CCH* → CH2CCH* + H*", "times": "8", "rev-vdW-DF2": [-0.08, 1.13, 2.1, 4.0, 5.3], "r²SCAN+rVV10": [-0.2, 1.1, 2.4, 4.2, 5.5], "optB88-vdW": [-0.1, 1.16, 1.7, 3.7, 5.0], "RPBE": [-0.04, 1.22, 1.2, 3.2, 4.6], "bonds_at_the_saddle": "C–H 1.63 Å", "log10_prefactor": 13.9}, {"step": "CH2CCH* → CH2CC* + H*", "times": "8", "rev-vdW-DF2": [0.5, 1.57, -1.8, 0.9, 2.8], "r²SCAN+rVV10": [0.51, 1.62, -2.3, 0.5, 2.4], "optB88-vdW": [0.44, 1.55, -1.6, 1.1, 3.0], "RPBE": [0.54, 1.62, -2.3, 0.5, 2.4], "bonds_at_the_saddle": "C–H 1.98 Å", "log10_prefactor": 14.7}, {"step": "C2H2* → CHC* + H*", "times": "4", "rev-vdW-DF2": [0.66, 1.6, -2.4, 0.4, 2.4], "r²SCAN+rVV10": [0.63, 1.61, -2.5, 0.3, 2.2], "optB88-vdW": [0.65, 1.6, -2.4, 0.4, 2.3], "RPBE": [0.62, 1.63, -2.7, 0.1, 2.1], "bonds_at_the_saddle": "C–H 1.86 Å", "log10_prefactor": 14.4}, {"step": "CHC* → C2* + H*", "times": "4", "rev-vdW-DF2": [0.35, 1.04, 3.2, 5.0, 6.2], "r²SCAN+rVV10": [0.42, 1.04, 3.2, 4.9, 6.2], "optB88-vdW": [0.23, 0.98, 3.9, 5.5, 6.7], "RPBE": [0.44, 1.13, 2.2, 4.2, 5.5], "bonds_at_the_saddle": "C–H 1.71 Å", "log10_prefactor": 14.1}, {"step": "2 H* → H2*", "times": "24", "rev-vdW-DF2": [0.8, 1.05, 2.4, 4.2, 5.6], "r²SCAN+rVV10": [0.92, 1.19, 0.9, 3.0, 4.5], "optB88-vdW": [0.87, 1.13, 1.5, 3.5, 5.0], "RPBE": [0.73, 1.05, 2.3, 4.2, 5.6], "bonds_at_the_saddle": "H–H 0.92 Å", "log10_prefactor": 13.4}, {"step": "H2* → H2(g)", "times": "24", "rev-vdW-DF2": [0.05, 0.05, 11.5, 11.4, 11.3], "r²SCAN+rVV10": [0.05, 0.05, 11.5, 11.4, 11.3], "optB88-vdW": [0.06, 0.06, 11.3, 11.3, 11.2], "RPBE": [-0.01, 0.0, 12.1, 11.9, 11.8], "log10_prefactor": 11.8}, {"step": "Ni* → Ni(s)", "times": "2", "reaction_energy_eV": {"rev-vdW-DF2": 0.06, "r²SCAN+rVV10": -0.2, "optB88-vdW": 0.13, "RPBE": 0.2}}, {"step": "3/4 Ni(s) + Al* → 1/4 Ni3Al4(s)", "times": "8/3", "reaction_energy_eV": {"rev-vdW-DF2": -1.03, "r²SCAN+rVV10": -1.13, "optB88-vdW": -0.97, "RPBE": -0.96}}, {"step": "2 Ni3Al4(s) + Al* → 3 Ni2Al3(s)", "times": "1/3", "reaction_energy_eV": {"rev-vdW-DF2": -0.41, "r²SCAN+rVV10": -0.43, "optB88-vdW": -0.48, "RPBE": -0.31}}]}, {"dose": "Al(CH3)3", "sum": "6 Al(CH3)3(g) + 8 CH2CC* + 4 C2* → 3 AlH(CH3)2(g) + 1/3 Al(CH3)* + 8/3 Al* + 12 CH3CCH(g) + 23/3 C*", "steps": [{"step": "Al(CH3)3(g) → Al(CH3)3*", "times": "6", "rev-vdW-DF2": [-1.17, 0.0, 5.0, 4.9, 4.9], "r²SCAN+rVV10": [-1.32, 0.0, 5.0, 4.9, 4.9], "optB88-vdW": [-1.18, 0.0, 5.0, 4.9, 4.9], "RPBE": [-0.38, 0.0, 3.7, 3.2, 2.9]}, {"step": "Al(CH3)3* → Al(CH3)2* + CH3*", "times": "6", "rev-vdW-DF2": [-0.58, 0.0, 12.8, 12.7, 12.7], "r²SCAN+rVV10": [-0.64, 0.02, 12.5, 12.5, 12.5], "optB88-vdW": [-0.58, 0.0, 12.8, 12.8, 12.8], "RPBE": [-0.65, 0.0, 12.9, 12.8, 12.8], "bonds_at_the_saddle": "Al–C 2.43 Å", "log10_prefactor": 12.7}, {"step": "Al(CH3)2* → Al(CH3)* + CH3*", "times": "3", "rev-vdW-DF2": [-0.64, 0.01, 12.8, 12.8, 12.8], "r²SCAN+rVV10": [-0.61, 0.06, 12.3, 12.4, 12.5], "optB88-vdW": [-0.7, 0.0, 12.9, 12.9, 12.9], "RPBE": [-0.75, 0.0, 12.8, 12.8, 12.9], "bonds_at_the_saddle": "Al–C 2.41 Å", "log10_prefactor": 12.9}, {"step": "Al(CH3)* → Al* + CH3*", "times": "8/3", "rev-vdW-DF2": [-0.22, 0.72, 4.6, 5.9, 6.8], "r²SCAN+rVV10": [-0.18, 0.81, 3.6, 5.1, 6.1], "optB88-vdW": [-0.22, 0.76, 4.2, 5.5, 6.5], "RPBE": [-0.11, 0.93, 2.4, 4.0, 5.2], "bonds_at_the_saddle": "Al–C 2.46 Å", "log10_prefactor": 12.2}, {"step": "CH3* → CH2* + H*", "times": "35/3", "rev-vdW-DF2": [-0.02, 1.44, -1.7, 0.7, 2.4], "r²SCAN+rVV10": [0.0, 1.56, -2.9, -0.3, 1.5], "optB88-vdW": [-0.07, 1.49, -2.2, 0.3, 2.1], "RPBE": [0.02, 1.5, -2.4, 0.2, 1.9], "bonds_at_the_saddle": "C–H 1.63 Å", "log10_prefactor": 13.4}, {"step": "C2* + CH2* → CH2CC*", "times": "4", "rev-vdW-DF2": [-0.25, 1.01, 1.9, 3.8, 5.1], "r²SCAN+rVV10": [-0.35, 0.95, 2.5, 4.3, 5.6], "optB88-vdW": [-0.14, 1.08, 1.1, 3.1, 4.5], "RPBE": [-0.21, 1.06, 1.3, 3.3, 4.7], "bonds_at_the_saddle": "C–C 2.08 Å", "log10_prefactor": 12.7}, {"step": "CH2* → CH* + H*", "times": "23/3", "rev-vdW-DF2": [-0.58, 1.22, 1.4, 3.5, 4.9], "r²SCAN+rVV10": [-0.78, 1.17, 2.0, 4.0, 5.4], "optB88-vdW": [-0.6, 1.27, 1.0, 3.1, 4.6], "RPBE": [-0.43, 1.39, -0.3, 2.1, 3.7], "bonds_at_the_saddle": "C–H 1.60 Å", "log10_prefactor": 14.3}, {"step": "CH* → C* + H*", "times": "23/3", "rev-vdW-DF2": [0.57, 1.95, -6.3, -2.9, -0.5], "r²SCAN+rVV10": [0.58, 2.11, -8.0, -4.3, -1.7], "optB88-vdW": [0.5, 1.93, -6.1, -2.7, -0.3], "RPBE": [0.61, 2.03, -7.1, -3.6, -1.0], "bonds_at_the_saddle": "C–H 1.79 Å", "log10_prefactor": 14.3}, {"step": "Al(CH3)2* + H* → AlH(CH3)2*", "times": "3", "rev-vdW-DF2": [-0.05, 0.52, 7.1, 8.0, 8.7], "r²SCAN+rVV10": [0.09, 0.6, 6.2, 7.3, 8.1], "optB88-vdW": [-0.12, 0.51, 7.2, 8.1, 8.7], "RPBE": [-0.13, 6.8, 7.8, 8.5], "bonds_at_the_saddle": "Al–H 2.76 Å", "log10_prefactor": 12.6}, {"step": "AlH(CH3)2* → AlH(CH3)2(g)", "times": "3", "rev-vdW-DF2": [1.83, 1.83, -1.6, 1.6, 3.8], "r²SCAN+rVV10": [1.94, 1.94, -2.9, 0.6, 3.0], "optB88-vdW": [1.9, 1.9, -2.4, 1.0, 3.3], "RPBE": [1.33, 1.33, 3.7, 5.9, 7.5], "log10_prefactor": 17.6}, {"step": "CH2CC* + H* → CH2CCH*", "times": "12", "rev-vdW-DF2": [-0.5, 1.06, 2.1, 4.1, 5.4], "r²SCAN+rVV10": [-0.51, 1.11, 1.6, 3.6, 5.1], "optB88-vdW": [-0.44, 1.11, 1.6, 3.7, 5.1], "RPBE": [-0.54, 1.08, 1.9, 3.9, 5.3], "bonds_at_the_saddle": "C–H 1.98 Å", "log10_prefactor": 13.4}, {"step": "CH2CCH* + H* → CH3CCH*", "times": "12", "rev-vdW-DF2": [0.08, 1.21, 0.2, 2.4, 4.0], "r²SCAN+rVV10": [0.2, 1.3, -0.8, 1.6, 3.3], "optB88-vdW": [0.1, 1.27, -0.4, 1.9, 3.5], "RPBE": [0.04, 1.26, -0.3, 2.0, 3.6], "bonds_at_the_saddle": "C–H 1.63 Å", "log10_prefactor": 13.0}, {"step": "CH3CCH* → CH3CCH(g)", "times": "12", "rev-vdW-DF2": [2.66, 2.66, -10.2, -5.4, -2.0], "r²SCAN+rVV10": [2.8, 2.8, -11.7, -6.6, -3.0], "optB88-vdW": [2.72, 2.72, -10.8, -5.9, -2.4], "RPBE": [1.87, 1.87, -1.8, 1.6, 3.9], "log10_prefactor": 18.0}]}, {"dose": "H2", "sum": "1/3 Al(CH3)* + 7/2 H2(g) + 23/3 C* + 8 N* → 1/3 Al* + 8 HCN(g)", "steps": [{"step": "H2(g) → H2*", "times": "7/2", "rev-vdW-DF2": [-0.05, 0.0, 5.8, 5.7, 5.7], "r²SCAN+rVV10": [-0.05, 0.0, 5.8, 5.7, 5.7], "optB88-vdW": [-0.06, 0.0, 5.8, 5.7, 5.7], "RPBE": [0.01, 0.01, 5.8, 5.7, 5.7]}, {"step": "Al(CH3)* → Al* + CH3*", "times": "1/3", "values": "as above"}, {"step": "H2* → 2 H*", "times": "7/2", "rev-vdW-DF2": [-0.8, 0.24, 8.2, 8.4, 8.6], "r²SCAN+rVV10": [-0.92, 0.27, 7.9, 8.2, 8.4], "optB88-vdW": [-0.87, 0.26, 8.0, 8.3, 8.5], "RPBE": [-0.73, 0.32, 7.3, 7.7, 8.0], "bonds_at_the_saddle": "H–H 0.92 Å", "log10_prefactor": 10.6}, {"step": "CH3* → CH2* + H*", "times": "1/3", "values": "as above"}, {"step": "CH2* + N* → CH2N*", "times": "8", "rev-vdW-DF2": [1.19, 2.28, -10.5, -6.3, -3.3], "r²SCAN+rVV10": [1.33, 2.3, -10.7, -6.5, -3.5], "optB88-vdW": [1.28, 2.27, -10.4, -6.2, -3.3], "RPBE": [1.25, 2.3, -10.7, -6.5, -3.5], "bonds_at_the_saddle": "C–N 2.39 Å", "log10_prefactor": 13.8}, {"step": "CH2N* → HCN* + H*", "times": "8", "rev-vdW-DF2": [0.16, 1.25, 1.2, 3.3, 4.8], "r²SCAN+rVV10": [0.2, 1.31, 0.7, 2.9, 4.4], "optB88-vdW": [0.07, 1.22, 1.6, 3.6, 5.1], "RPBE": [0.24, 1.31, 0.6, 2.8, 4.4], "bonds_at_the_saddle": "C–H 1.92 Å", "log10_prefactor": 14.4}, {"step": "HCN* → HCN(g)", "times": "8", "rev-vdW-DF2": [2.47, 2.47, -8.6, -4.1, -0.9], "r²SCAN+rVV10": [2.66, 2.66, -10.7, -5.8, -2.4], "optB88-vdW": [2.54, 2.54, -9.4, -4.7, -1.5], "RPBE": [1.73, 1.73, -0.8, 2.4, 4.6], "log10_prefactor": 17.6}, {"step": "C* + H* → CH*", "times": "23/3", "rev-vdW-DF2": [-0.57, 1.39, -1.4, 1.1, 2.9], "r²SCAN+rVV10": [-0.58, 1.54, -3.0, -0.2, 1.8], "optB88-vdW": [-0.5, 1.44, -1.9, 0.7, 2.5], "RPBE": [-0.61, 1.41, -1.7, 0.9, 2.7], "bonds_at_the_saddle": "C–H 1.79 Å", "log10_prefactor": 13.3}, {"step": "CH* + H* → CH2*", "times": "23/3", "rev-vdW-DF2": [0.58, 1.8, -5.9, -2.6, -0.2], "r²SCAN+rVV10": [0.78, 1.95, -7.5, -3.9, -1.3], "optB88-vdW": [0.6, 1.87, -6.7, -3.2, -0.8], "RPBE": [0.43, 1.81, -6.0, -2.7, -0.3], "bonds_at_the_saddle": "C–H 1.60 Å", "log10_prefactor": 13.3}]}]}, "competing_reactions": {"fastest_steps_of_each_reactant_and_ligand": {"Ni(iPr-dad)2*": [{"step": "Ni(iPr-dad)2* → Ni(iPr-dad)* + CH3CH(CH3)NCHCHNC(CH3)CH3* + H*", "values": "as above"}, {"step": "Ni(iPr-dad)2* → Ni(iPr-dad)* + iPr-dad*", "note": "Its top isn't a converged saddle, but is held where a learned potential's was.", "rev-vdW-DF2": [-4.15, 0.5, 2.6, 4.0], "r²SCAN+rVV10": [-4.18, 0.95, 2.4, 4.1, 5.3], "optB88-vdW": [-4.09, 1.1, 0.8, 2.8, 4.2], "RPBE": [-4.11, 0.54, 6.8, 7.7, 8.4], "log10_prefactor": 12.5}, {"step": "Ni(iPr-dad)2* → Ni(iPr-dad)2(g)", "rev-vdW-DF2": [2.54, 2.54, -7.3, -2.6, 0.6], "r²SCAN+rVV10": [2.68, 2.68, -8.8, -3.9, -0.5], "optB88-vdW": [2.77, 2.77, -9.7, -4.6, -1.1], "RPBE": [0.09, 0.09, 13.0, 13.1, 13.1], "log10_prefactor": 19.7}], "Al(CH3)3*": [{"step": "Al(CH3)3* → Al(CH3)2* + CH3*", "values": "as above"}, {"step": "Al(CH3)3* → Al(CH3)3(g)", "rev-vdW-DF2": [1.17, 1.17, 5.8, 7.8, 9.2], "r²SCAN+rVV10": [1.32, 1.32, 4.2, 6.5, 8.1], "optB88-vdW": [1.18, 1.18, 5.7, 7.8, 9.2], "RPBE": [0.38, 0.38, 13.0, 13.1, 13.1], "log10_prefactor": 18.1}], "H2*": [{"step": "H2* → H2(g)", "values": "as above"}, {"step": "H2* → 2 H*", "values": "as above"}], "iPr-dad*": [{"step": "iPr-dad* → CH3CH(CH3)NCHCH* + CH3CH(CH3)N*", "values": "as above"}, {"step": "iPr-dad* → CH3CH(CH3)NCHCHNC(CH3)CH3* + H*", "rev-vdW-DF2": [-0.14, 1.03, 3.8, 5.5, 6.7], "r²SCAN+rVV10": [-0.13, 1.02, 3.9, 5.6, 6.8], "optB88-vdW": [-0.21, 0.99, 4.2, 5.8, 7.0], "RPBE": [0.0, 0.89, 5.3, 6.7, 7.8], "bonds_at_the_saddle": "C–H 1.75 Å", "log10_prefactor": 14.6}, {"step": "iPr-dad* → iPr-dad(g)", "rev-vdW-DF2": [3.81, 3.81, -20.0, -13.0, -8.2], "r²SCAN+rVV10": [3.98, 3.98, -21.8, -14.6, -9.5], "optB88-vdW": [3.93, 3.93, -21.3, -14.1, -9.1], "RPBE": [1.91, 1.91, 0.2, 3.6, 6.0], "log10_prefactor": 20.4}], "CH3*": [{"step": "CH3* → CH2* + H*", "values": "as above"}, {"step": "CH3* → CH3(g)", "rev-vdW-DF2": [2.63, 2.63, -11.2, -6.5, -3.3], "r²SCAN+rVV10": [2.53, 2.53, -10.2, -5.7, -2.6], "optB88-vdW": [2.64, 2.64, -11.3, -6.7, -3.4], "RPBE": [2.27, 2.27, -7.3, -3.3, -0.6], "log10_prefactor": 16.6}]}, "the_precursor_alone": {"about": "One dose and purge of the precursor on the clean face at 400 °C, in rev-vdW-DF2's simulation.", "gases_given_off_less_taken_up_per_nm2": {"H2(g)": 5.2, "C2H2(g)": 0.51, "Ni(iPr-dad)2(g)": -0.46}, "left_on_each_nm2": {"N*": 1.8, "CH2CC*": 1.4, "C2*": 0.83, "CH*": 0.37, "Al*": 0.27, "C*": 0.064}, "one_of_its_routes": "Ni2Al3(s) + Ni(iPr-dad)2(g) → 3 NiAl(s) + 2 C2H2(g) + 4 CH2CC* + 10 H2(g) + 4 N*", "steps": [{"step": "Ni(iPr-dad)2(g) → Ni(iPr-dad)2*", "values": "as above"}, {"step": "Ni(iPr-dad)2* → Ni(iPr-dad)* + CH3CH(CH3)NCHCHNC(CH3)CH3* + H*", "values": "as above"}, {"step": "Ni(iPr-dad)* → Ni* + iPr-dad*", "values": "as above"}, {"step": "iPr-dad* → CH3CH(CH3)NCHCHNC(CH3)CH3* + H*", "values": "as above"}, {"step": "CH3CH(CH3)NCHCHNC(CH3)CH3* → CH3C(CH3)NCHCH* + CH3CH(CH3)N*", "times": "2", "values": "as above"}, {"step": "CH3C(CH3)NCHCH* → CH3C(CH3)N* + C2H2*", "times": "2", "values": "as above"}, {"step": "CH3CH(CH3)N* → CH3C(CH3)N* + H*", "times": "2", "values": "as above"}, {"step": "CH3C(CH3)N* → CH3CCH3* + N*", "times": "4", "values": "as above"}, {"step": "CH3CCH3* → CH3CCH2* + H*", "times": "4", "values": "as above"}, {"step": "CH3CCH2* → CH3CCH* + H*", "times": "4", "values": "as above"}, {"step": "CH3CCH* → CH2CCH* + H*", "times": "4", "values": "as above"}, {"step": "CH2CCH* → CH2CC* + H*", "times": "4", "values": "as above"}, {"step": "C2H2* → C2H2(g)", "times": "2", "rev-vdW-DF2": [2.91, 2.91, -13.5, -8.2, -4.4], "r²SCAN+rVV10": [3.1, 3.1, -15.5, -9.8, -5.8], "optB88-vdW": [2.95, 2.95, -13.9, -8.5, -4.7], "RPBE": [2.28, 2.28, -6.8, -2.7, 0.2], "log10_prefactor": 17.4}, {"step": "2 H* → H2*", "times": "10", "values": "as above"}, {"step": "H2* → H2(g)", "times": "10", "values": "as above"}, {"step": "Ni* → Ni(s)", "values": "as above"}, {"step": "Ni2Al3(s) → 2 NiAl(s) + Al*", "times": "3/2", "reaction_energy_eV": {"rev-vdW-DF2": 0.41, "r²SCAN+rVV10": 0.47, "optB88-vdW": 0.44, "RPBE": 0.33}}, {"step": "2/3 Ni(s) + Al* → 1/3 Ni2Al3(s)", "times": "3/2", "reaction_energy_eV": {"rev-vdW-DF2": -0.96, "r²SCAN+rVV10": -1.05, "optB88-vdW": -0.91, "RPBE": -0.89}}]}, "by_thermodynamics": {"about": "Each reactant's most favourable overall reaction by itself or with the film, whatever its rate, among the calculated solids and this network's gases, by rev-vdW-DF2's free energy at 300 °C.", "Ni(iPr-dad)2": {"reaction": "5 Ni2Al3(s) + Ni(iPr-dad)2(g) → 11 NiAl(s) + 4 AlN(s) + 8 C(s) + 8 CH4(g)", "electronic energy, and free energy at 200, 300 and 400 °C with each gas at 1 bar, in eV": {"rev-vdW-DF2": [-15.77, -20.77, -21.67, -22.53], "r²SCAN+rVV10": [-17.01, -22.01, -22.91, -23.77], "optB88-vdW": [-16.17, -21.17, -22.06, -22.93], "RPBE": [-14.79, -19.79, -20.68, -21.55]}, "agreement": "The functionals agree on the sign at 300 °C, where they differ by up to 2.23 eV, or 10% of its mean size."}, "Al(CH3)3": {"reaction": "Al(CH3)3(g) → 1/4 Al4C3(s) + 9/4 CH4(g)", "electronic energy, and free energy at 200, 300 and 400 °C with each gas at 1 bar, in eV": {"rev-vdW-DF2": [-1.58, -1.92, -1.98, -2.05], "r²SCAN+rVV10": [-1.71, -2.04, -2.11, -2.17], "optB88-vdW": [-1.54, -1.87, -1.94, -2.01], "RPBE": [-1.28, -1.62, -1.69, -1.75]}, "agreement": "The functionals agree on the sign at 300 °C, where they differ by up to 0.42 eV, or 22% of its mean size."}, "H2": "none"}, "decomposition_in_the_gas": {"method": "Single points in Gaussian bases in our DFT code, on PBE0-D3(BJ) structures, for the single steps that a search with the learned potential OrbMol-v2 found likeliest. Saddles have transition-state theory's rates, and bonds that break without one a ceiling, from rejoining at every collision. The rates are for 10 Pa of the vapour in 100 Pa of N2, and are forward ones alone, so less is lost where the products rejoin. Surfaces, chains and routes of several steps aren't counted, and can be far faster. Against 5 measured rates of silanes' and aluminium alkyls' eliminations at high pressure, the rates were off by a mean factor of 18.1 in ωB97M-V, 19.8 in PBE0-D3(BJ) and 86.0 in r²SCAN-D4. As free-energy barriers, in ωB97M-V, 8 differences between them of over 0.2 eV (0.68 on average) were 29% off, and 100% had the right sign. So ωB97M-V missed our pass mark (tenfold, with differences under 50% off and 85% right in sign). No transition metal's rate was checked, nor the slowing at low pressure. These rates aren't in the simulation.", "Ni(iPr-dad)2": {"fastest_at_400_°C": "Ni(iPr-dad)2 → Ni(iPr-dad) + iPr-dad", "doubts": ["Some of these results are doubtful; see the notes after them."], "log10 of a ceiling on the calculated channels' forward rate per second at 200, 300 and 400 °C": {"ωB97M-V": [-4.8, -0.2, 3.0], "PBE0-D3(BJ)": [-4.6, -0.4, 2.6], "r²SCAN-D4": [-3.1, 0.8, 3.5], "ωB97M(2)": [-3.0, 1.3, 4.3]}, "notes_on_the_results": {"doubts": ["The fastest channel, Ni(iPr-dad)2 → Ni(iPr-dad) + iPr-dad, needs a change of spin, so its real rate may be lower by many powers of ten."]}}, "Al(CH3)3": {"fastest_at_400_°C": "Al(CH3)3 → Al(CH3)2 + CH3", "log10 of a ceiling on the calculated channels' forward rate per second at 200, 300 and 400 °C": {"ωB97M-V": [-21.6, -14.8, -9.9], "PBE0-D3(BJ)": [-18.9, -12.6, -8.1], "r²SCAN-D4": [-17.6, -11.4, -7.1], "ωB97M(2)": [-21.1, -14.3, -9.6], "CCSD(T)": [-20.3, -13.7, -9.0]}}, "H2": {"fastest_at_400_°C": "H2 → 2 H", "log10 of a ceiling on the calculated channels' forward rate per second at 200, 300 and 400 °C": {"ωB97M-V": [-39.8, -31.6, -25.8], "PBE0-D3(BJ)": [-38.0, -30.1, -24.5], "r²SCAN-D4": [-39.4, -31.3, -25.6], "ωB97M(2)": [-39.8, -31.6, -25.8], "CCSD(T)": [-40.2, -31.9, -26.1]}}}}, "simulated_growth": {"about": "Simulated every 25 °C. Growth is the metal's atoms a nm² in the last cycle, and counts from 0.15. It's unlimited, as in chemical vapour deposition, if it's over 30 or if a dose of the precursor by itself still deposits over a quarter as much after 200 to 1,900 s of it, on the shared steps, which lack any traps or routes that this cycle's add. That deposit may then still be changing, by tenfold or more. What one reactant deposits otherwise is named at about that share, and etching is a net loss of the metal. Such rates assume an endless supply of gas. Self-limited growth needn't be saturated, since the cycle may clear the residues that stop a reactant by itself. A window is where growth is self-limited, the metal's share of the deposit is within 9 at.% of the film's, the precursor doesn't go on depositing with its residues, and no foreign solid is named. One is named only if it's favoured at the end of every dose (in unlimited growth, of the precursor's), among the elements and the incomplete set of compounds, nearly all binary, that were calculated. The face also has to hold over one atom a nm² of each of its foreign elements, even if only in whole ligands, so a solid may be favoured within a window too. Of several, the one that gains most for each of its atoms is named, though another may be more stable. All four functionals put every checked deposition from a halide, a carbonyl or RuO4 too far uphill, by about half of its enthalpy's mean size, so a lack of growth, or etching, may be false even where they agree.", "doubt": "As the precursor lands, a ligand already lets go of much of its hold on the metal, so its binding includes that, and its first barriers aren't those of the whole molecule. Whether a search finds such a form is partly chance, and can make similar precursors' binding differ by over 2 eV. The precursor's carbon has no sink in the model's main runs, so any that stays shuts the face, and limits the growth by assumption. A lack of deposition by the precursor alone, or a window's upper end, is therefore no sign that it's stable. In the other limit, if its carbon can also become graphite with no barrier, which may be too easy, the precursor alone still stops up to 650 °C in rev-vdW-DF2. Other residues, or fragments that don't reach bare C, can still shut the face, so that is no sign of stability either. In rev-vdW-DF2 at 100 to 200 °C a dose converts or removes nearly all of the main solid in the one layer within reach, so with a deeper reach it might go on. Near or below the simulated amounts of C*, DFT's layers rebuild the face or react, so their saturation is unsure, and a real face may go on reacting.", "rev-vdW-DF2": {"outcomes": {"50 to 75 °C": "no growth of Ni2Al3", "100 to 150 °C": "no growth of Ni2Al3, with solid AlN favoured; a dose converts or removes nearly all of the main solid within reach, so the amounts may depend on that assumed depth", "175 to 200 °C": "no growth of Ni2Al3, with solid C favoured; a dose converts or removes nearly all of the main solid within reach, so the amounts may depend on that assumed depth", "225 to 325 °C": "no growth of Ni2Al3, with solid C favoured", "350 to 400 °C": "no growth of Ni2Al3, with solid C favoured; the co-reactant by itself, from the clean face, goes on depositing its own metal", "425 to 600 °C": "the cycles deposit an excess of the co-reactant's metal, with solid C favoured; the co-reactant by itself, from the clean face, goes on depositing its own metal", "625 to 650 °C": "the cycles deposit an excess of the co-reactant's metal, with solid Al4C3 favoured; the co-reactant by itself, from the clean face, goes on depositing its own metal"}, "°C": [100, 150, 200, 250, 300, 350, 400], "Ni in a cycle": [0, 0, 0, 0, 0, 0, 0], "Al in a cycle": [0, 0, 0, 0, 0, 0, 0.48], "Ni from the precursor alone, with no sink for its carbon": [0, 0, 0, 0, 0, 0, 0], "Ni from the precursor alone, if its residues can form solids, and its carbon graphite, with no barrier": [0, 0, 0, 0, 0, 0, 0], "atoms from Al(CH3)3 alone, in one dose after a long exposure of the clean face": [0, 0, 0, 0, 0.019, 0.39, 3.5], "C left in broken ligands by its first dose": [10, 10, 9.5, 8.2, 7.0, 6.7, 6.3], "at_400_°C_where_the_cycles_give_no_growth": {"left_on_each_nm2": {"Al*": 12, "CH*": 3.9, "Al(CH3)*": 0.72, "C*": 0.38}}}, "r²SCAN+rVV10": {"outcomes": {"50 °C": "no growth of Ni2Al3", "75 to 150 °C": "no growth of Ni2Al3, with solid AlN favoured", "175 °C": "no growth of Ni2Al3, with solid AlN favoured; a dose converts or removes nearly all of the main solid within reach, so the amounts may depend on that assumed depth", "200 to 250 °C": "no growth of Ni2Al3, with solid AlN favoured", "275 to 300 °C": "no growth of Ni2Al3, with solid AlN favoured; the co-reactant by itself, from the clean face, goes on depositing its own metal", "325 to 375 °C": "the cycles deposit an excess of the co-reactant's metal, with solid AlN favoured; the co-reactant by itself, from the clean face, goes on depositing its own metal", "400 to 450 °C": "the cycles deposit an excess of the co-reactant's metal, with solid C favoured; the co-reactant by itself, from the clean face, goes on depositing its own metal", "475 to 650 °C": "the cycles deposit an excess of the co-reactant's metal, with solid Al4C3 favoured; the co-reactant by itself, from the clean face, goes on depositing its own metal"}, "°C": [100, 150, 200, 250, 300, 350, 400], "Ni in a cycle": [0, 0, 0, 0, 0, 0, 0], "Al in a cycle": [0, 0, 0, 0.039, 0.77, 8.7, 69], "Ni from the precursor alone, with no sink for its carbon": [0, 0, 0, 0, 0, 0, 0], "Ni from the precursor alone, if its residues can form solids, and its carbon graphite, with no barrier": [0, 0, 0, 0, 0, 0, 0], "atoms from Al(CH3)3 alone, in one dose after a long exposure of the clean face": [0, 0, 0, 0.041, 0.77, 8.7, 33], "C left in broken ligands by its first dose": [11, 11, 9.7, 9.1, 7.3, 6.6, 6.0], "at_300_°C_where_the_cycles_give_no_growth": {"left_on_each_nm2": {"Al*": 6.3, "Al(CH3)*": 5.5, "CH*": 3.6, "N*": 2.3}}}, "optB88-vdW": {"outcomes": {"50 °C": "no growth of Ni2Al3", "75 °C": "no growth of Ni2Al3, with solid AlN favoured", "100 to 150 °C": "no growth of Ni2Al3, with solid AlN favoured; a dose converts or removes nearly all of the main solid within reach, so the amounts may depend on that assumed depth", "175 °C": "no growth of Ni2Al3, with solid C favoured; a dose converts or removes nearly all of the main solid within reach, so the amounts may depend on that assumed depth", "200 to 325 °C": "no growth of Ni2Al3, with solid C favoured", "350 to 400 °C": "no growth of Ni2Al3, with solid C favoured; the co-reactant by itself, from the clean face, goes on depositing its own metal", "425 to 525 °C": "the cycles deposit an excess of the co-reactant's metal, with solid C favoured; the co-reactant by itself, from the clean face, goes on depositing its own metal", "550 to 650 °C": "the cycles deposit an excess of the co-reactant's metal, with solid Al4C3 favoured; the co-reactant by itself, from the clean face, goes on depositing its own metal"}, "°C": [100, 150, 200, 250, 300, 350, 400], "Ni in a cycle": [0, 0, 0, 0, 0, 0, 0], "Al in a cycle": [0, 0, 0, 0, 0, 0, 0], "Ni from the precursor alone, with no sink for its carbon": [0, 0, 0, 0, 0, 0, 0], "Ni from the precursor alone, if its residues can form solids, and its carbon graphite, with no barrier": [0, 0, 0, 0, 0, 0, 0], "atoms from Al(CH3)3 alone, in one dose after a long exposure of the clean face": [0, 0, 0, 0, 0, 0.27, 2.4], "C left in broken ligands by its first dose": [11, 11, 10, 9.4, 7.6, 7.0, 6.3], "at_400_°C_where_the_cycles_give_no_growth": {"left_on_each_nm2": {"Al*": 8.5, "CH*": 3.7, "Al(CH3)*": 2.7, "C*": 0.71}}}, "RPBE": {"outcomes": {"50 to 125 °C": "no growth of Ni2Al3", "150 to 275 °C": "no growth of Ni2Al3, with solid C favoured", "300 to 325 °C": "no growth of Ni2Al3, with solid C favoured; the co-reactant by itself, from the clean face, goes on depositing its own metal", "350 to 550 °C": "the cycles deposit an excess of the co-reactant's metal, with solid C favoured; the co-reactant by itself, from the clean face, goes on depositing its own metal", "575 °C": "the cycles deposit an excess of the co-reactant's metal, with solid Al4C3 favoured; the co-reactant by itself, from the clean face, goes on depositing its own metal", "600 to 650 °C": "the cycles deposit an excess of the co-reactant's metal, with solid C favoured; the co-reactant by itself, from the clean face, goes on depositing its own metal"}, "°C": [100, 150, 200, 250, 300, 350, 400], "Ni in a cycle": [0, 0, 0, 0, 0, 0, 0], "Al in a cycle": [0, 0, 0, 0, 0.025, 3.3, 27], "Ni from the precursor alone, with no sink for its carbon": [0, 0, 0, 0, 0, 0, 0], "Ni from the precursor alone, if its residues can form solids, and its carbon graphite, with no barrier": [0, 0, 0, 0, 0, 0, 0], "atoms from Al(CH3)3 alone, in one dose after a long exposure of the clean face": [0, 0, 0, 0.0074, 0.31, 3.5, 3.7], "C left in broken ligands by its first dose": [0, 0, 0, 0, 0, 0, 0], "at_325_°C_where_the_cycles_give_no_growth": {"left_on_each_nm2": {"Al*": 11, "CH*": 4.2, "Al(CH3)*": 0.75}}}, "rev-vdW-DF2, if every adsorbate crowds every other": {"50 °C": "no growth of Ni2Al3", "75 to 225 °C": "no growth of Ni2Al3, with solid AlN favoured", "250 °C": "no growth of Ni2Al3, with solid C favoured", "275 to 350 °C": "no growth of Ni2Al3, with solid AlN favoured", "375 to 400 °C": "no growth of Ni2Al3, with solid AlN favoured; the co-reactant by itself, from the clean face, goes on depositing its own metal", "425 to 500 °C": "the cycles deposit an excess of the co-reactant's metal, with solid AlN favoured; the co-reactant by itself, from the clean face, goes on depositing its own metal", "525 to 650 °C": "the cycles deposit an excess of the co-reactant's metal, with solid C favoured; the co-reactant by itself, from the clean face, goes on depositing its own metal"}}, "one_simulated_cycle": {"about": "Cycle 100 of rev-vdW-DF2's simulation at 400 °C, on each nm². Only the largest amounts are given.", "doses": [{"dose": "Ni(iPr-dad)2", "gases_given_off_less_taken_up": {"H2(g)": 0.26, "Al(CH3)3(g)": 0.023, "CH3(g)": 0.01}, "left_after_its_purge": {"Al*": 12, "CH*": 3.8, "C*": 0.6, "Al(CH3)*": 0.5, "N*": 0.21}, "change_in_solids": {"Al(s)": 0.2}}, {"dose": "Al(CH3)3", "gases_given_off_less_taken_up": {"Al(CH3)3(g)": -13, "AlH(CH3)2(g)": 12, "CH3(g)": 11, "H2(g)": 2.8, "CH3CCH(g)": 0.18, "C2H2(g)": 0.067, "CH4(g)": 0.0097}, "left_after_its_purge": {"Al*": 12, "C*": 7.5, "Al(CH3)*": 1.3, "CH*": 1.1, "N*": 0.21, "CH2CC*": 0.15}, "change_in_solids": {"Al(s)": 0.92}}, {"dose": "H2", "gases_given_off_less_taken_up": {"H2(g)": -7.4, "Al(CH3)3(g)": 1.2, "CH4(g)": 0.34, "C2H2(g)": 0.31, "CH3CCH(g)": 0.16, "C2H4(g)": 0.081, "CH3(g)": 0.059}, "left_after_its_purge": {"Al*": 12, "CH*": 3.9, "Al(CH3)*": 0.72, "C*": 0.38, "N*": 0.2}, "change_in_solids": {"Al(s)": -0.64}}]}, "simulated_window_up_to_400_°C": {"rev-vdW-DF2": "none", "r²SCAN+rVV10": "none", "optB88-vdW": "none", "RPBE": "none", "agreement": "No functional has one.", "rev-vdW-DF2, if every adsorbate crowds every other": "none"}}